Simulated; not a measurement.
{"material": "amorphous Ta₅₆Nb₄₄ oxide", "family": "optical oxide films and glasses", "design": {"base": "Ta", "second": "Nb", "second_percent": 44, "third": null, "third_percent": 0, "fourth": null, "fourth_percent": 0}, "nominal_atomic_percent": {"Nb": 12.57, "O": 71.43, "Ta": 16.0}, "method": "One cell of this glass, which learned potentials quenched from the melt and DFT then relaxed. One cell's values scatter about the glass's. Springs kept the hot anions from pairing. So fast a quench leaves more disorder than a real glass has, and the composition may really crystallise or unmix. VASP then calculated the cells in r²SCAN+rVV10 at one k-point, without spin. A cell counts as relaxed if no force is over 0.15 eV/Å. A learned potential proposes how the ions follow a strain or a field, and directions in which it slides are pinned. That can leave one cell's modulus a fifth too high. The moduli are Voigt's averages, an upper bound. Neighbours are counted within 1.32 times the cation's usual distance to its three nearest anions, and their means are over the cations. The mean bond length averages each kind of bond's median. The formation energy is from the elements' crystals and molecules, whose runs had their own cutoff and k-meshes, with no correction. The electrons' responses are plain r²SCAN's. The spectrum is of independent electrons on a finer mesh, with the empty bands raised by HSE06's shift. Tauc's line is fitted where α is 30,000 to 200,000 per cm, and no gap is given where it ends well below the cells' lowest transitions. The index is at 633 nm, from ε∞ in a finite field, with that spectrum's dispersion.", "check_against_measurements": {"summary": "Against measurements on dense films and bulk glasses of oxides and oxynitrides, this method's mean error, and its root-mean-square error in a change, were: density 1% low and 5% (45 cases); Young's modulus 18% low and 21% (29 cases); index 1% high and 3% (34 cases); dielectric constant κ 3% low and 37% (76 cases); Tauc gap 13% low and 23% (31 cases, and 1 with no value). Over amorphous materials of all sorts, they were 1% high and 2% for 50 bond lengths, and 1% high and 13% for 53 coordination numbers. No formation energy or thermal conductivity was compared.", "properties": {"density": {"bar": "met", "least_change_taken_as_resolved": "12%"}, "Young's modulus": {"bar": "missed, with an error in a change of 21% (23% among films), against a bar of 11% and 64% for predicting no change", "least_change_taken_as_resolved": "26%"}, "refractive index": {"bar": "missed, with an error in a change of 4.1% among films, against a bar of 3.5% and 19% for predicting no change", "least_change_taken_as_resolved": "7%"}, "dielectric constant κ": {"bar": "missed, with an error in a change of 37% (45% among films), against a bar of 15% and 90% for predicting no change", "least_change_taken_as_resolved": "57%"}, "Tauc gap": {"bar": "missed, with an error in a change of 23%, against a bar of 9% and 39% for predicting no change", "least_change_taken_as_resolved": "26%"}, "mean bond length": {"bar": "missed, with an error in a change of 2.7% among films, against a bar of 2% and 22% for predicting no change", "least_change_taken_as_resolved": "4%"}, "mean coordination number": {"bar": "missed, with an error in a change of 13% (15% among films), against a bar of 10% and 69% for predicting no change", "least_change_taken_as_resolved": "17%"}}}, "atoms_in_the_cell": {"Nb": 12, "O": 70, "Ta": 16}, "density_g_per_cm3": 6.333, "youngs_modulus_gpa": 111.554, "mean_coordination": 5.643, "mean_bond_length_angstrom": 1.965, "formation_energy_ev_per_atom": -2.983, "static_dielectric_constant": 23.042, "refractive_index": 2.188, "tauc_gap_ev": 4.357, "bulk_modulus_gpa": 68.574, "shear_modulus_gpa": 45.389, "electronic_dielectric_constant": 4.557, "hse06_gap_between_levels_at_gamma_ev": 4.445, "failures": [], "structure_from_the_learned_potential": {"cubic_cell_side_angstrom": 11.065, "positions_angstrom": {"Nb": [[2.899, 8.599, 6.507], [6.378, 6.007, 5.214], [8.392, 10.188, 9.571], [3.862, 4.237, 1.457], [10.967, 10.209, 7.58], [9.716, 5.902, 5.506], [8.576, 4.649, 8.815], [3.829, 10.947, 2.74], [10.079, 2.135, 0.984], [1.939, 5.687, 10.105], [0.279, 5.324, 2.315], [1.383, 8.771, 3.097]], "O": [[7.92, 2.138, 6.493], [1.967, 10.834, 3.32], [4.413, 9.515, 5.775], [9.219, 9.627, 7.763], [0.538, 5.591, 5.838], [5.511, 9.915, 2.248], [7.844, 0.738, 8.928], [1.026, 2.008, 4.663], [1.229, 7.002, 2.825], [0.785, 9.091, 1.182], [9.857, 3.355, 8.836], [0.954, 7.283, 9.796], [8.765, 0.026, 0.344], [4.304, 8.236, 0.268], [8.958, 2.825, 2.842], [0.02, 1.704, 10.596], [5.215, 1.964, 9.298], [2.11, 5.35, 0.851], [7.877, 5.129, 1.887], [10.882, 3.805, 1.217], [0.234, 10.584, 5.817], [1.892, 8.549, 4.975], [10.429, 6.617, 0.856], [6.857, 9.309, 8.525], [1.582, 9.244, 7.742], [4.328, 8.565, 8.182], [3.276, 6.809, 6.713], [10.172, 7.784, 5.364], [4.45, 1.043, 4.05], [7.55, 9.522, 5.419], [10.701, 9.56, 3.601], [9.481, 1.096, 4.664], [10.821, 0.93, 8.016], [7.065, 3.664, 8.586], [1.143, 3.159, 7.187], [1.353, 4.39, 3.476], [5.861, 7.042, 9.43], [6.628, 7.508, 1.205], [8.355, 2.807, 0.374], [8.403, 5.681, 10.343], [3.641, 0.72, 1.13], [3.107, 3.65, 5.413], [8.183, 10.242, 3.04], [1.027, 4.254, 9.58], [5.683, 5.219, 6.921], [8.032, 7.017, 4.807], [5.344, 2.58, 6.394], [3.536, 5.666, 9.188], [9.066, 5.759, 7.359], [2.277, 1.538, 9.171], [6.716, 9.857, 10.854], [6.599, 1.35, 1.632], [5.672, 3.957, 1.113], [6.699, 2.763, 3.85], [10.604, 9.85, 9.744], [5.641, 7.348, 3.897], [5.298, 4.779, 4.312], [10.796, 0.961, 2.253], [10.133, 3.701, 5.342], [8.908, 8.32, 10.789], [10.021, 5.57, 3.526], [3.35, 8.887, 2.709], [6.051, 7.508, 6.582], [7.891, 4.711, 5.204], [5.894, 0.203, 7.167], [3.708, 3.166, 2.87], [4.221, 6.092, 1.995], [8.86, 7.793, 2.533], [3.371, 3.132, 0.002], [4.21, 10.592, 9.883]], "Ta": [[8.535, 2.782, 4.823], [10.858, 8.341, 10.897], [7.295, 3.248, 1.889], [7.257, 10.716, 1.522], [0.562, 2.444, 8.822], [6.519, 1.885, 7.789], [4.849, 6.52, 7.969], [6.176, 9.473, 6.645], [8.327, 6.716, 0.984], [0.104, 0.521, 4.096], [8.89, 8.699, 4.155], [4.972, 7.766, 2.18], [1.208, 3.82, 5.393], [4.722, 2.951, 4.679], [5.215, 8.959, 9.915], [3.763, 1.366, 10.259]]}}, "structure_relaxed_by_dft": {"cubic_cell_side_angstrom": 11.039, "positions_angstrom": {"Nb": [[2.895, 8.56, 6.506], [6.365, 6.008, 5.18], [8.394, 10.163, 9.55], [3.815, 4.213, 1.474], [10.943, 10.168, 7.555], [9.692, 5.873, 5.469], [8.557, 4.638, 8.804], [3.836, 10.918, 2.754], [9.992, 2.071, 0.951], [1.938, 5.677, 10.073], [0.265, 5.273, 2.264], [1.385, 8.732, 3.099]], "O": [[7.909, 2.167, 6.498], [1.974, 10.806, 3.334], [4.397, 9.489, 5.761], [9.189, 9.579, 7.751], [0.558, 5.591, 5.811], [5.499, 9.881, 2.246], [7.828, 0.736, 8.914], [1.044, 2.014, 4.646], [1.193, 6.979, 2.814], [0.845, 9.08, 1.167], [9.82, 3.331, 8.834], [0.961, 7.28, 9.75], [8.759, 0.118, 0.379], [4.27, 8.215, 0.27], [8.899, 2.775, 2.806], [0.042, 1.707, 10.577], [5.204, 1.957, 9.309], [2.066, 5.328, 0.851], [7.837, 5.126, 1.885], [10.753, 3.801, 1.176], [0.233, 10.543, 5.795], [1.892, 8.513, 4.974], [10.418, 6.636, 0.85], [6.851, 9.268, 8.512], [1.594, 9.235, 7.738], [4.328, 8.529, 8.168], [3.271, 6.764, 6.719], [10.18, 7.768, 5.342], [4.477, 1.005, 4.085], [7.548, 9.526, 5.419], [10.68, 9.545, 3.571], [9.47, 1.089, 4.655], [10.774, 0.916, 7.99], [7.024, 3.674, 8.597], [1.127, 3.147, 7.147], [1.372, 4.369, 3.421], [5.868, 7.015, 9.426], [6.61, 7.507, 1.186], [8.275, 2.825, 0.343], [8.428, 5.697, 10.323], [3.629, 0.705, 1.137], [3.124, 3.673, 5.406], [8.165, 10.24, 3.038], [1.024, 4.249, 9.525], [5.695, 5.186, 6.892], [8.027, 7.026, 4.833], [5.321, 2.569, 6.405], [3.558, 5.628, 9.205], [9.055, 5.715, 7.33], [2.268, 1.514, 9.123], [6.715, 9.861, 10.83], [6.522, 1.357, 1.639], [5.621, 3.975, 1.082], [6.663, 2.745, 3.859], [10.566, 9.87, 9.729], [5.653, 7.342, 3.873], [5.282, 4.772, 4.298], [10.771, 0.966, 2.244], [10.12, 3.698, 5.296], [8.892, 8.35, 10.798], [9.989, 5.552, 3.495], [3.352, 8.866, 2.73], [6.036, 7.486, 6.568], [7.88, 4.705, 5.144], [5.89, 0.204, 7.182], [3.709, 3.098, 2.872], [4.177, 6.073, 2.003], [8.836, 7.781, 2.543], [3.315, 3.114, 0.017], [4.208, 10.555, 9.855]], "Ta": [[8.521, 2.766, 4.801], [10.862, 8.345, 10.869], [7.238, 3.254, 1.869], [7.232, 10.713, 1.524], [0.562, 2.432, 8.785], [6.502, 1.904, 7.789], [4.852, 6.476, 7.951], [6.161, 9.457, 6.638], [8.319, 6.712, 0.983], [0.13, 0.522, 4.08], [8.888, 8.699, 4.161], [4.95, 7.749, 2.159], [1.237, 3.833, 5.363], [4.726, 2.927, 4.664], [5.226, 8.918, 9.891], [3.738, 1.344, 10.244]]}}, "run_times": ["melt and quench on the learned potential PET-MAD-S 1.6 (with VASP's single points, to correct its pressure), 3 runs (98 atoms): 3,563 to 9,633 s each on 4 vCPUs (AMD EPYC, Intel Xeon).", "r²SCAN+rVV10 relaxation in VASP, 6 runs (98 atoms): 433 to 1,408 s each on 16 vCPUs (AMD EPYC, Intel Xeon).", "r²SCAN response to a field in VASP, 4 runs (98 atoms): 1,511 to 3,569 s each on 16 vCPUs (AMD EPYC, Intel Xeon).", "r²SCAN response to a field in VASP (again, by damped steps, as the Born charges had missed their sum rule), 2 runs (98 atoms): 2,412 to 7,017 s each on 16 vCPUs (AMD EPYC, Intel Xeon).", "r²SCAN+rVV10 force constants in VASP, 4 runs (98 atoms): 522 to 762 s each on 16 vCPUs (AMD EPYC, Intel Xeon).", "r²SCAN+rVV10 elastic constants in VASP, 6 runs (98 atoms): 899 to 1,463 s each on 16 vCPUs (AMD EPYC, Intel Xeon).", "HSE06 levels in VASP, 4 runs (98 atoms): 209 to 342 s each on 16 vCPUs (AMD EPYC, Intel Xeon).", "r²SCAN optical spectrum in VASP, 4 runs (98 atoms): 626 to 1,231 s each on 16 vCPUs (AMD EPYC, Intel Xeon).", "melt and quench on the learned potential PET-MAD-S 1.6, 3 runs (98 atoms): 7,573 to 10,199 s each on 4 vCPUs (AMD EPYC)."]}